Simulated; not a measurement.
{"formula": "K3B6O10Br", "space_group": "R3m", "property": "the gap's shift by zero-point motion and by warming, and its slope", "method": {"name": "the gap with temperature, starting from the crystal as relaxed in r²SCAN", "program": "VASP 6.6.1; our DFT code; the learned potential PET-OMAD; the learned potential PET-MAD; the learned potential PET-OMat", "settings": {"functional": "r2SCAN"}, "run_in": "r²SCAN", "in_general": "Second-order perturbation theory (Allen, Heine and Cardona, non-adiabatic) shifts the ground state's band edges by PBEsol's or r²SCAN's harmonic phonons, corrected for long polar waves. Thermal expansion comes from a learned potential, which relaxes the crystal itself, and its effect from the ground state's method. Anharmonicity, spin–orbit coupling and excitons are omitted. PBE's zero-point shifts mostly lie within 25% of measured ones (Miglio and others, 2020), and slopes are usually too gentle. A run that names no functional takes r²SCAN where the tool allows that for the crystal, and otherwise PBEsol. In our tests on 15 crystals, r²SCAN's zero-point shifts were 40% over measured ones at the median. PBEsol's shifts are ABINIT's or Quantum ESPRESSO 7.5's, with our own pseudopotentials. r²SCAN's are VASP's, from displaced supercells. Our scripts join the sums and work out α, the expansion, supercells' force constants and, outside ABINIT, the longest waves.", "caveats": ["Its expansion is a learned potential's. Such potentials' expansions are typically 10 to 20% off measurement, and they often err on which axis expands more."]}, "values": {"zero-point_shift_of_the_gap_with_r²SCAN's_phonons_in_meV": null, "shift_of_the_gap_at_300_K_from_the_static_crystal's_with_r²SCAN's_phonons_in_meV": null, "change_of_the_gap_with_temperature_near_300_K_with_r²SCAN's_phonons_in_meV/K": null, "change_of_the_gap_with_temperature_near_300_K_at_a_fixed_lattice_with_r²SCAN's_phonons_in_meV/K": -1.738, "zero-point_shift_of_the_gap_at_a_fixed_lattice_with_r²SCAN's_phonons_in_meV": -607, "shift_of_the_gap_at_300_K_at_a_fixed_lattice_with_r²SCAN's_phonons_in_meV": -994, "band_gap_at_300_K_with_r²SCAN's_phonons_in_eV": null, "Fröhlich_coupling_α_of_the_more_strongly_coupled_carrier_with_r²SCAN's_phonons": 14.2}, "structure": {"cell": {"a": 10.114, "c": 8.859}, "sites": [["K", "9b", 0.1527, 0.8473, 0], ["B", "9b", 0.1501, 0.8499, 0.5538], ["B", "9b", 0.2461, 0.7539, 0.3359], ["O", "3a", 0, 0, 0.6624], ["O", "9b", 0.2222, 0.7778, 0.4928], ["O", "18c", 0.1002, 0.4328, 0.2572], ["Br", "3a", 0, 0, 0.2205]], "relaxed_in": "r²SCAN", "starting_structure": "a measured one from the Crystallography Open Database"}, "notes_on_the_results": {"notes": ["The gap with temperature, by the non-adiabatic theory of Allen, Heine and Cardona in VASP, with r²SCAN's electrons and harmonic phonons in the ground state's own cell. Between the ground state's band edges this calculation has a gap of 5.93 eV.", "At a fixed lattice, zero-point motion moves the valence edge (at Γ) by +393 meV and the conduction edge (at Γ) by −214, and so the gap by −607. At 300 K these are +713, −281 and −994 meV.", "For comparison, the long-range field of polar phonons alone would bind a hole by 885 meV (α = 14, with ⟨√m⟩² = 18 electron masses), and an electron by 150 meV (α = 2.4, with ⟨√m⟩² = 0.51 electron masses). That is Fröhlich's αħω, with ε∞ = 2.5, ε₀ = 5.1 and a mean polar phonon of 62 meV. The Born charges and ε∞ are by perturbation theory in our DFT code, with r²SCAN.", "The phonons' mean energy is 72 meV. The atoms' root mean square displacements along one axis at 0 and 300 K are, in pm: B 5.3 and 8.3; O 5.7 and 10.0; K 6.0 and 12.4; Br 5.5 and 14.3.", "The crystal distorts, or has imaginary modes at rest or under a slight strain, in the learned potential PET-OMAD, which relaxes the structure in place of DFT. The thermal expansion is by the quasi-harmonic approximation to first order, in the learned potential PET-MAD, on a structure that the potential relaxed and DFT didn't. Put on the ground state's own cell, it changes the volume by +1.26% at 0 K and +2.14% at 300 K, by which temperature it has changed a by +0.50% and c by +1.12%. In r²SCAN that moves the gap by −45 and −70 meV, with a slope of −0.125 meV/K near 300 K. Such potentials' expansions are typically 10 to 20% off measurement, and they often err on which axis expands more. A check by a second learned potential gave no usable result.", "At a fixed lattice, the gap changes by −1.738 meV/K near 300 K. With the expansion's −45 and −70 meV, its shifts at 0 and 300 K would be −653 and −1064 meV, with a slope of −1.864 meV/K, but those totals count as no value.", "The phonons were calculated in one supercell, of 60 atoms and with one wave vector for its electrons, and interpolated to a mesh of 12×12×12, with a correction for longer polar waves. Halving that mesh moves the shifts at 0 and 300 K by 21 and 4 meV, and the slope by 0.07 meV/K. A hole couples so strongly that it may well trap itself, which this theory leaves out. The sum's broadening, of 20 meV, makes the polar phonons' part of the slope a tenth or two too steep. The interpolation has the atoms' dipoles but not their quadrupoles, which overstates the piezoelectric coupling to sound, and can steepen the gap's fall by a few hundredths of a meV/K."]}, "run_times": {"this_calculation": ["Our DFT code, r²SCAN single point, 5 runs (20 atoms): from 11 s (54 k-points) to 14 s (160 k-points) on 4 vCPUs (AMD EPYC), summing to 67 s.", "Our DFT code, r²SCAN DFPT permittivity and Born charges with their ground state (20 atoms, 54 k-points, further k-points of its own for the field's response): 7 s on 16 vCPUs (AMD EPYC).", "The learned potential PET-OMAD, relaxation, and quasi-harmonic phonons in supercells (20-atom unit cell): 3.3 min on 4 vCPUs (AMD EPYC).", "The learned potential PET-MAD, relaxation, and quasi-harmonic phonons in supercells (20-atom unit cell): 4.4 min on 4 vCPUs (AMD EPYC).", "Our DFT code, r²SCAN single point with band energies, 4 runs (20 atoms, 54 k-points, bands at 31 k-points): 15 s each on 4 vCPUs (AMD EPYC), summing to 60 s.", "The learned potential PET-OMat, relaxation, and quasi-harmonic phonons in supercells (20-atom unit cell): 3.3 min on 4 vCPUs (AMD EPYC)."]}}